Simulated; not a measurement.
{"material": "amorphous Zr₀.₉Si₀.₁O₁.₂₂N₀.₅₂ on monolayer MoS₂", "family": "amorphous insulators on monolayer channels", "design": {"channel": "MoS2", "host": "Zr", "guest": "Si", "share": 0.1, "nitrogen": 0.3}, "what": "one periodic stack of amorphous Zr₀.₉Si₀.₁O₁.₂₂N₀.₅₂ and monolayer MoS₂, with two interfaces", "formula": "Mo12Zr36H8N22O51S24Si4", "method": "A stack is periodic, with one perfect trigonal prismatic sheet of 12 formula units between the two faces of a film of the insulator. The film was melted and quenched alone by the learned potential PET-MAD, with every mass set to 25 u, and four hydrogens on each face, which extra anions balance (two H₂O in an oxide). Restraints kept it within 21 Å, the anions apart, and each hydrogen on an anion near its face. That potential, with D3's dispersion, laid the sheet on the film and set the stack's height. Then r²SCAN+rVV10 relaxed its atoms for up to about eight steps at Γ, and r²SCAN at one other k-point lined up the sheet and the film's middle by the potentials at their atoms. The insulator's edges are medians over 6 cells of the glass alone, which PET-MAD quenched and r²SCAN relaxed. They are from PBE0 with 1/ε∞ of exact exchange, in one snapshot of PET-MAD's zero-point and 300 K vibrations. The sheet is cut from the 2H crystal, as r²SCAN+rVV10 relaxes that. Its edges are the free sheet's in HSE06, each moved as spin–orbit coupling moves r²SCAN's. The code is our DFT code, but for the crystal, the spin–orbit shifts and the glass's ε∞, which are VASP's.", "check_against_measurements": {"summary": "This method failed its check, against 20 barriers for holes by photoemission on MoS₂ and WS₂ of one or more layers. A change of insulator was 1.31 eV off (root mean square), where 0.5 was allowed and predicting no change gives 1.28. The values were 1.0 eV off, and the worst, one each of TiO₂ and ZnO, 2.5 eV. Three changes of channel on silica were 0.95 eV off, against 0.57. Six conduction edges by internal photoemission were from 0.4 eV too low to 1.4 eV too high. These figures are from before hydrogen was tethered to the anions in the melt. The channel's gap, which the barrier for electrons subtracts, is unchecked, as are the density, the permittivity and the bonds.", "properties": {}}, "caveats": ["The barriers rest on the dipoles of the film's faces, which the potential and the assumed amount of hydrogen set, and the standard errors leave that out. The potential feels no long-range field, and nothing keeps a film unpolarised. So a stack's barriers are for the film's middle, between faces whose own can differ by 2 eV. An insulator that is grown on a sheet may meet it quite differently, and its screening of the sheet's gap isn't included.", "A stack has a gap if r²SCAN gives it over 0.3 eV at its one k-point. The others are averaged in, and the mean is unsound if they are the majority.", "By our own rule, a cell is partly crystallised if its cations' strongest Bragg peak is over half a perfect crystal's. Glassy ones have 0.15 to 0.4 of it, and some lie between.", "The hybrid's gaps of these glasses can miss those of real films by about 2 eV either way. Silica's is 9.9 eV against a measured 8.9 (Afanas'ev and Stesmans, 2000).", "The quick quench leaves defects in some films, such as molecules of water, or silicon with under four anions."], "against_photoemission": "This very pair wasn't compared. In the check's ZrO₂ on monolayer MoS₂, the barrier for holes is 1.51 eV below one group's measured value. In the check's ZrO₂ on multilayer MoS₂, the barrier for holes is 0.23 eV above one group's measured value. Those two groups' measurements conflict by about 1.7 eV, once the calculated change with thickness is allowed for. Nitrogen moves the valence edge, and this design may miss by another amount.", "this_stack": {"electron_barrier_ev": 1.869, "hole_barrier_ev": 0.102, "r2scan_gap_at_one_k_point_ev": 1.35}, "mean_of_all_stacks": {"electron_barrier_ev": 1.735, "hole_barrier_ev": 0.237, "percent_with_a_gap": 100.0}, "partly_crystallised": false, "strongest_bragg_peak_of_the_cations": 0.319, "closest_pair_across_without_hydrogen": {"atoms": "S–N", "angstrom": 2.97}, "hydrogens_on_no_anion": 0, "oxygens_with_two_or_more_hydrogens": 0, "silicons_with_under_four_anions": 0, "quench_ps": 13.8, "structure_from_learned_potential": {"lattice_angstrom": [[11.0, 0.0, 0.0], [-5.5, 9.526, 0.0], [0.0, 0.0, 25.126]], "sites_fractional": [["Mo", 0.1793, 0.6889, 0.0623], ["S", 0.8451, 0.3559, 0.0001], ["S", 0.8464, 0.3565, 0.1238], ["Mo", 0.3459, 0.0226, 0.0627], ["S", 0.0132, 0.689, 0.9999], ["S", 0.0132, 0.6897, 0.1231], ["Mo", 0.179, 0.1895, 0.0612], ["S", 0.8455, 0.8557, 0.9998], ["S", 0.847, 0.8598, 0.1227], ["Mo", 0.3457, 0.5229, 0.0622], ["S", 0.0131, 0.1905, 0.9991], ["S", 0.0132, 0.1908, 0.1229], ["Mo", 0.5125, 0.8555, 0.063], ["S", 0.1797, 0.5235, 0.0001], ["S", 0.1786, 0.5218, 0.1239], ["Mo", 0.512, 0.3556, 0.0618], ["S", 0.1801, 0.0223, 1.0], ["S", 0.1776, 0.0235, 0.1237], ["Mo", 0.6785, 0.6897, 0.0622], ["S", 0.3461, 0.357, 0.9998], ["S", 0.3448, 0.3555, 0.1237], ["Mo", 0.8464, 0.0244, 0.0611], ["S", 0.5119, 0.6897, 0.0006], ["S", 0.5122, 0.6887, 0.1244], ["Mo", 0.679, 0.1895, 0.0622], ["S", 0.3471, 0.8559, 0.0022], ["S", 0.3455, 0.8558, 0.1248], ["Mo", 0.8458, 0.5228, 0.062], ["S", 0.5122, 0.1883, 0.0003], ["S", 0.5132, 0.1904, 0.1242], ["Mo", 0.0128, 0.856, 0.0615], ["S", 0.6792, 0.5232, 0.0002], ["S", 0.6782, 0.523, 0.1235], ["Mo", 0.0125, 0.3565, 0.0615], ["S", 0.677, 0.0221, 0.0002], ["S", 0.6805, 0.0238, 0.1241], ["N", 0.2813, 0.8383, 0.8793], ["Zr", 0.8798, 0.3951, 0.6744], ["Zr", 0.8838, 0.0691, 0.5743], ["Zr", 0.1112, 0.7889, 0.8304], ["O", 0.2921, 0.7107, 0.438], ["O", 0.8463, 0.9033, 0.6214], ["O", 0.5232, 0.1954, 0.6508], ["Zr", 0.1498, 0.0924, 0.7883], ["N", 0.8789, 0.314, 0.2851], ["O", 0.9155, 0.5493, 0.728], ["O", 0.7794, 0.0296, 0.7015], ["Zr", 0.6774, 0.557, 0.2667], ["Zr", 0.4438, 0.1754, 0.5028], ["N", 0.6062, 0.593, 0.6029], ["O", 0.9892, 0.2887, 0.3746], ["Zr", 0.261, 0.8847, 0.5758], ["Zr", 0.645, 0.2306, 0.2851], ["N", 0.5103, 0.0245, 0.4604], ["O", 0.3924, 0.5491, 0.5022], ["O", 0.4446, 0.0809, 0.254], ["Zr", 0.2808, 0.8774, 0.4279], ["N", 0.7395, 0.2457, 0.7251], ["O", 0.8055, 0.7508, 0.5259], ["N", 0.0792, 0.2233, 0.5933], ["N", 0.9636, 0.0513, 0.5029], ["Zr", 0.0027, 0.8932, 0.4953], ["O", 0.95, 0.4106, 0.4833], ["Zr", 0.8466, 0.6826, 0.5966], ["O", 0.0558, 0.7099, 0.4577], ["O", 0.0277, 0.3276, 0.7037], ["Zr", 0.2809, 0.2927, 0.4035], ["Zr", 0.6318, 0.3945, 0.3893], ["Zr", 0.6048, 0.0451, 0.6634], ["O", 0.1357, 0.9925, 0.8614], ["O", 0.7814, 0.1993, 0.6198], ["O", 0.1535, 0.9546, 0.2599], ["O", 0.24, 0.9806, 0.4923], ["Zr", 0.2505, 0.3571, 0.5403], ["O", 0.7494, 0.745, 0.7414], ["O", 0.8895, 0.5598, 0.5394], ["O", 0.4766, 0.0288, 0.7281], ["Zr", 0.8762, 0.1907, 0.7674], ["N", 0.4496, 0.2917, 0.4379], ["O", 0.1464, 0.8624, 0.3666], ["Zr", 0.8148, 0.335, 0.554], ["O", 0.503, 0.5624, 0.2566], ["N", 0.3657, 0.2684, 0.5577], ["O", 0.7685, 0.4607, 0.6277], ["O", 0.6149, 0.6778, 0.4454], ["O", 0.6877, 0.3923, 0.24], ["Si", 0.1665, 0.5571, 0.6135], ["N", 0.0957, 0.8882, 0.762], ["N", 0.3907, 0.3365, 0.6748], ["N", 0.379, 0.5629, 0.7325], ["O", 0.1998, 0.1459, 0.3503], ["O", 0.0108, 0.3675, 0.8036], ["O", 0.6996, 0.1428, 0.8234], ["N", 0.281, 0.4962, 0.614], ["Zr", 0.6077, 0.0268, 0.3861], ["Zr", 0.4173, 0.6372, 0.4223], ["Zr", 0.9268, 0.1884, 0.4549], ["N", 0.7353, 0.5919, 0.3472], ["N", 0.2482, 0.9089, 0.6543], ["O", 0.3534, 0.4796, 0.3727], ["O", 0.5233, 0.8318, 0.6519], ["Zr", 0.1703, 0.5018, 0.7552], ["Zr", 0.4177, 0.3955, 0.7527], ["N", 0.3688, 0.1785, 0.77], ["Zr", 0.7453, 0.8253, 0.3834], ["O", 0.8109, 0.524, 0.4379], ["N", 0.8609, 0.9034, 0.316], ["Zr", 0.1071, 0.7599, 0.7048], ["O", 0.6726, 0.0531, 0.3045], ["O", 0.5042, 0.2739, 0.3263], ["Zr", 0.944, 0.6882, 0.3778], ["O", 0.9089, 0.827, 0.4233], ["Zr", 0.2906, 0.0457, 0.3164], ["N", 0.4792, 0.0156, 0.5664], ["Zr", 0.172, 0.2876, 0.6631], ["Si", 0.5869, 0.009, 0.5186], ["Si", 0.9076, 0.3696, 0.3502], ["O", 0.159, 0.2972, 0.4641], ["Zr", 0.5774, 0.1986, 0.7745], ["Zr", 0.9627, 0.9236, 0.2473], ["Zr", 0.7994, 0.608, 0.77], ["O", 0.9026, 0.6578, 0.8369], ["O", 0.9469, 0.0517, 0.7773], ["N", 0.73, 0.2772, 0.3711], ["Zr", 0.5984, 0.6868, 0.5262], ["O", 0.2134, 0.3079, 0.775], ["O", 0.9581, 0.1043, 0.2427], ["O", 0.6191, 0.4216, 0.7769], ["O", 0.9364, 0.7545, 0.6695], ["O", 0.2181, 0.6883, 0.574], ["O", 0.9907, 0.5367, 0.3593], ["O", 0.6265, 0.3163, 0.5405], ["O", 0.4079, 0.9856, 0.3626], ["O", 0.5444, 0.811, 0.3775], ["O", 0.0035, 0.4389, 0.601], ["O", 0.1708, 0.6828, 0.7776], ["O", 0.6026, 0.8674, 0.5285], ["Si", 0.9378, 0.5541, 0.4788], ["Zr", 0.8896, 0.921, 0.7022], ["Zr", 0.3364, 0.1031, 0.6903], ["O", 0.1441, 0.5931, 0.6765], ["N", 0.7988, 0.0324, 0.4028], ["Zr", 0.5381, 0.368, 0.6104], ["O", 0.0484, 0.8361, 0.5673], ["N", 0.7699, 0.1423, 0.5166], ["N", 0.8403, 0.7136, 0.2261], ["O", 0.1238, 0.0924, 0.6948], ["Zr", 0.4677, 0.6324, 0.657], ["Zr", 0.8783, 0.1103, 0.3122], ["H", 0.4196, 0.0164, 0.2248], ["H", 0.9433, 0.3718, 0.255], ["H", 0.8892, 0.6761, 0.2024], ["H", 0.4198, 0.5292, 0.2778], ["H", 0.3261, 0.7777, 0.8835], ["H", 0.6889, 0.1088, 0.8594], ["H", 0.3109, 0.903, 0.9112], ["H", 0.1547, 0.0211, 0.8983]]}, "structure_after_r2scan": {"lattice_angstrom": [[11.0, 0.0, 0.0], [-5.5, 9.526, 0.0], [0.0, 0.0, 25.126]], "sites_fractional": [["Mo", 0.2058, 0.7291, 0.0605], ["S", 0.8716, 0.3958, 0.9984], ["S", 0.8723, 0.3962, 0.1228], ["Mo", 0.3723, 0.0624, 0.0606], ["S", 0.039, 0.7296, 0.9982], ["S", 0.0394, 0.7288, 0.1223], ["Mo", 0.2049, 0.2295, 0.0603], ["S", 0.8719, 0.896, 0.999], ["S", 0.8733, 0.8974, 0.1234], ["Mo", 0.3724, 0.5627, 0.0607], ["S", 0.0383, 0.2293, 0.9981], ["S", 0.0398, 0.2311, 0.1229], ["Mo", 0.5398, 0.896, 0.0613], ["S", 0.2062, 0.5632, 0.9983], ["S", 0.2055, 0.5624, 0.1228], ["Mo", 0.538, 0.3951, 0.06], ["S", 0.2051, 0.062, 0.9984], ["S", 0.2058, 0.0635, 0.1228], ["Mo", 0.7054, 0.7289, 0.0613], ["S", 0.3715, 0.3962, 0.9981], ["S", 0.3717, 0.3953, 0.1226], ["Mo", 0.8731, 0.0639, 0.061], ["S", 0.5397, 0.7297, 0.999], ["S", 0.5386, 0.7286, 0.1235], ["Mo", 0.7052, 0.2293, 0.0607], ["S", 0.3736, 0.8957, 0.9992], ["S", 0.3722, 0.8959, 0.1231], ["Mo", 0.8714, 0.5624, 0.0604], ["S", 0.5386, 0.2283, 0.9981], ["S", 0.5383, 0.2292, 0.1227], ["Mo", 0.039, 0.8959, 0.0608], ["S", 0.7051, 0.5632, 0.9983], ["S", 0.703, 0.5601, 0.1223], ["Mo", 0.039, 0.3964, 0.0603], ["S", 0.7057, 0.0625, 0.9989], ["S", 0.7062, 0.0637, 0.1234], ["N", 0.3437, 0.9069, 0.8607], ["Zr", 0.8631, 0.3783, 0.677], ["Zr", 0.8701, 0.0526, 0.5758], ["Zr", 0.1329, 0.7952, 0.8292], ["O", 0.2809, 0.694, 0.4377], ["O", 0.8342, 0.8848, 0.6226], ["O", 0.5103, 0.1774, 0.6514], ["Zr", 0.1442, 0.087, 0.7898], ["N", 0.8682, 0.3025, 0.2849], ["O", 0.9113, 0.5369, 0.7301], ["O", 0.7673, 0.013, 0.7028], ["Zr", 0.6755, 0.5531, 0.2655], ["Zr", 0.4323, 0.1622, 0.5036], ["N", 0.5943, 0.5784, 0.6043], ["O", 0.9767, 0.2738, 0.3743], ["Zr", 0.2493, 0.8693, 0.5757], ["Zr", 0.6347, 0.22, 0.2851], ["N", 0.4975, 0.0053, 0.4601], ["O", 0.3824, 0.5307, 0.5013], ["O", 0.4354, 0.0676, 0.2543], ["Zr", 0.2693, 0.8608, 0.4287], ["N", 0.7251, 0.2302, 0.729], ["O", 0.7941, 0.7341, 0.5266], ["N", 0.065, 0.2078, 0.5943], ["N", 0.9483, 0.0345, 0.5042], ["Zr", 0.9903, 0.8777, 0.4961], ["O", 0.9368, 0.3949, 0.4846], ["Zr", 0.8358, 0.6704, 0.5988], ["O", 0.0439, 0.694, 0.4592], ["O", 0.016, 0.3125, 0.7054], ["Zr", 0.268, 0.2778, 0.4041], ["Zr", 0.6201, 0.3815, 0.3893], ["Zr", 0.59, 0.03, 0.6654], ["O", 0.1333, 0.9881, 0.8622], ["O", 0.7679, 0.1843, 0.6219], ["O", 0.1457, 0.9456, 0.2598], ["O", 0.2279, 0.9668, 0.492], ["Zr", 0.2368, 0.339, 0.5405], ["O", 0.7532, 0.7316, 0.7461], ["O", 0.875, 0.5435, 0.5406], ["O", 0.4613, 0.0135, 0.7303], ["Zr", 0.8623, 0.1724, 0.7695], ["N", 0.4367, 0.2753, 0.438], ["O", 0.1352, 0.8478, 0.3673], ["Zr", 0.8025, 0.3206, 0.5562], ["O", 0.5002, 0.5572, 0.2531], ["N", 0.353, 0.2519, 0.5585], ["O", 0.7547, 0.4459, 0.6298], ["O", 0.606, 0.6645, 0.4452], ["O", 0.676, 0.3839, 0.2402], ["Si", 0.1535, 0.5418, 0.6146], ["N", 0.1138, 0.887, 0.7619], ["N", 0.3785, 0.3187, 0.6759], ["N", 0.3646, 0.5401, 0.7299], ["O", 0.1861, 0.1302, 0.351], ["O", 0.9988, 0.3493, 0.8048], ["O", 0.6889, 0.1191, 0.8252], ["N", 0.2667, 0.4786, 0.6126], ["Zr", 0.5933, 0.0093, 0.3855], ["Zr", 0.4078, 0.6218, 0.4226], ["Zr", 0.9127, 0.1728, 0.4559], ["N", 0.7267, 0.5782, 0.3465], ["N", 0.2403, 0.8954, 0.6536], ["O", 0.3488, 0.4649, 0.3729], ["O", 0.5088, 0.8172, 0.6529], ["Zr", 0.1602, 0.484, 0.7574], ["Zr", 0.414, 0.3837, 0.7545], ["N", 0.361, 0.171, 0.7705], ["Zr", 0.7371, 0.8147, 0.3842], ["O", 0.799, 0.5094, 0.4382], ["N", 0.8453, 0.8891, 0.3145], ["Zr", 0.1026, 0.7465, 0.705], ["O", 0.6618, 0.0418, 0.304], ["O", 0.4894, 0.2543, 0.3275], ["Zr", 0.9348, 0.6728, 0.3787], ["O", 0.9001, 0.8137, 0.423], ["Zr", 0.2809, 0.0331, 0.3175], ["N", 0.4674, 0.9992, 0.566], ["Zr", 0.1621, 0.2755, 0.664], ["Si", 0.5752, 0.9925, 0.5185], ["Si", 0.897, 0.3565, 0.3503], ["O", 0.1448, 0.2809, 0.4642], ["Zr", 0.56, 0.1756, 0.7794], ["Zr", 0.9558, 0.9151, 0.2477], ["Zr", 0.7991, 0.5934, 0.7763], ["O", 0.923, 0.6614, 0.8381], ["O", 0.9392, 0.0373, 0.7788], ["N", 0.7194, 0.266, 0.3708], ["Zr", 0.5875, 0.67, 0.5267], ["O", 0.2106, 0.3016, 0.7807], ["O", 0.9491, 0.0932, 0.2418], ["O", 0.6127, 0.4109, 0.782], ["O", 0.9339, 0.7447, 0.6706], ["O", 0.2036, 0.6721, 0.5746], ["O", 0.9828, 0.5237, 0.3593], ["O", 0.6141, 0.301, 0.5415], ["O", 0.3946, 0.9668, 0.3624], ["O", 0.5351, 0.7958, 0.3768], ["O", 0.9891, 0.4259, 0.604], ["O", 0.1712, 0.6697, 0.7804], ["O", 0.5934, 0.8519, 0.5289], ["Si", 0.9243, 0.5383, 0.4801], ["Zr", 0.879, 0.9074, 0.7038], ["Zr", 0.3243, 0.0867, 0.6924], ["O", 0.1422, 0.582, 0.6779], ["N", 0.7874, 0.0203, 0.4018], ["Zr", 0.5251, 0.3517, 0.612], ["O", 0.0366, 0.8213, 0.5678], ["N", 0.7572, 0.1276, 0.5177], ["N", 0.841, 0.705, 0.2232], ["O", 0.1117, 0.0808, 0.6973], ["Zr", 0.4532, 0.6183, 0.656], ["Zr", 0.8675, 0.0986, 0.3118], ["H", 0.4112, 0.9919, 0.2296], ["H", 0.9316, 0.3639, 0.2553], ["H", 0.9003, 0.6674, 0.2063], ["H", 0.4216, 0.5319, 0.2764], ["H", 0.3977, 0.8543, 0.863], ["H", 0.674, 0.0764, 0.8598], ["H", 0.3587, 0.9575, 0.8961], ["H", 0.1347, 0.0155, 0.8988]]}, "definitions": "The barrier for holes is the channel's valence edge less the insulator's, and that for electrons is the insulator's conduction edge less the channel's. By our own rule, the glass's valence edge passes over one filled level for every 20 anions, which in oxides usually puts it 0.2 to 0.7 eV under the highest, and with nitrogen can put it further. Its conduction edge passes over up to as many empty levels that are spread over fewer than ten atoms.", "run_times": ["r²SCAN and HSE06 on the channel in our DFT code, 2 runs (3 to 12 atoms): 8 to 30 s each on 16 vCPUs (AMD EPYC, Intel Xeon).", "melt, quench and vibrations of the glass with PET-MAD, 6 runs (104 atoms): 946 to 2,155 s each on 4 vCPUs (AMD EPYC, Intel Xeon).", "r²SCAN relaxation of the glass in our DFT code, 6 runs (104 atoms): 159 to 1,494 s each on 16 vCPUs (AMD EPYC, Intel Xeon).", "levels of the glass in our DFT code, once with HSE06 and twice with dielectric-dependent PBE0, 6 runs (104 atoms): 212 to 431 s each on 16 vCPUs (AMD EPYC).", "melt and quench of the film with PET-MAD, 16 runs (121 atoms): 1,319 to 2,194 s each on 4 vCPUs (AMD EPYC, Intel Xeon).", "relaxation of the sheet on the film with PET-MAD and D3, 16 runs (157 atoms): 412 to 979 s each on 4 vCPUs (AMD EPYC).", "r²SCAN+rVV10 relaxation of the stack in our DFT code, 16 runs (157 atoms): 68 to 267 s each on 16 vCPUs (AMD EPYC, Intel Xeon)."]}